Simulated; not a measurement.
{"formula": "RbYbF3", "space_group": "Pm-3m", "property": "Bader charges", "method": {"name": "r²SCAN, with Bader's analysis of the density", "program": "our DFT code", "known_error": "In our tests on over 100 crystals, our DFT code's and VASP's mean charges of an element differed by 0.01 e in the median, and by about 0.3 e at most, in perchlorates, where our DFT code's match a calculation with all the electrons."}, "notes": ["A Bader charge is not an oxidation state: in a salt it's usually smaller, and in an alloy it also counts how the atoms share the space.", "Our own script averages the atoms' charges, and gives any maximum of the density on a bond between two like atoms of a non-metal or metalloid to those atoms.", "Electrons between the atoms, as in an electride, count as an atom's unless the density has a maximum there.", "The values leave out spin–orbit coupling.", "The remaining notes are on the crystal's structure and ground state.", "r²SCAN binds trivalent Yb too weakly, by about 0.6 eV for each Yb atom beyond its usual error, and divalent YbCl₂ by 0.4, in our tests against measurement.", "r²SCAN can give a metal moments that are too large, or that the real one lacks, and can choose the wrong order."], "caution": "The crystal's structure or ground state is in some doubt; see the notes after the results.", "structure": {"cell": {"a": 4.542}, "sites": [["Rb", "1a", 0, 0, 0], ["Yb", "1b", 0.5, 0.5, 0.5], ["F", "3c", 0, 0.5, 0.5]], "relaxed_in": "r²SCAN", "starting_structure": "a calculated one from the Materials Project"}, "values": {"mean_charges_e": {"Rb": 0.87, "Yb": 1.74, "F": -0.87}, "mean_basin_volumes_Å3": {"Rb": 27.5, "Yb": 14.6, "F": 17.2}}, "ground_state": {"method": "r²SCAN", "program": "our DFT code", "energy_above_hull_meV_per_atom": 20, "magnetic_order": "ferromagnetic", "kind_of_order_is_decided_in_this_method": false}, "notes_on_the_results": {"notes": ["The remaining notes are on the crystal's structure and ground state.", "Another structure of this formula, one built by analogy in space group Pnma, lies 5 meV per atom below the crystal.", "The magnetic order is undecided, since no order with opposed spins was tried.", "r²SCAN puts ytterbium's filled 4f states too high, which often closes a gap, and then makes its magnetic order unreliable. In that functional the crystal's electrons nearly fill whole bands, so the real one may well be a semiconductor.", "Spin–orbit coupling takes the ground state's density of states at the Fermi level from 0.66 to 0.00 per eV per atom. So large a change may come from a sharp peak, and is then unreliable.", "Its moment on Yb probably comes from its 4f states lying too high, since divalent Yb has none."]}, "run_times": {"this_property": ["Our DFT code, r²SCAN single point with Bader charges (5 atoms, 11×11×11 k-mesh, spin-polarised): 30 s on 4 vCPUs (AMD EPYC)."]}}